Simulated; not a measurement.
{"formula": "MgCdTe2", "space_group": "Pmn2_1", "property": "point defect", "of": {"defect": "Tb on Cd's site"}, "method": {"name": "r²SCAN+rVV10 supercell at one k-point, searched from several starting structures in PBEsol, corrected for its size, and set against HSE06's band edges, with the 4f electrons of Tb held in the core, as many as Tb³⁺ has", "program": "VASP 6.6.1, with our DFT code for the band edges and the permittivity, and pydefect 0.10.1 for the correction", "known_error": "This sort of defect wasn't checked systematically, but donors' levels deeper than 0.1 eV were 0.4 eV from measured ones on average, and anion vacancies' 0.6 eV; any level at which the 4f shell of Tb gains or loses an electron is missing, and so is any charge that needs one; formation energies were 0.5 eV off for Schottky and Frenkel pairs, nearly all in halides, and a like calculation of neutral oxygen vacancies was 0.8 eV off."}, "notes": ["Charges from +1 to −1 were calculated, in a supercell of 48 atoms whose images lie 10.9 Å apart. There, at one mean-value k-point, away from Γ, VASP relaxed nine defect structures with PBEsol, and then, with r²SCAN+rVV10, the best at each charge that the defect held. A relaxation stops, often at its first step in the second functional, once it is predicted to gain under 4 meV more in the first or 8 meV in the second, and that gain is counted. One that runs out of steps may have up to 50 meV left. The size correction (after Kumagai and Oba) uses a static permittivity of 8.4 to 8.8 by axis.", "Only the nearest neighbours are listed, so longer bonds may be left out.", "The remaining notes are on the crystal's structure and ground state.", "The gap in r²SCAN+rVV10 is typically 20 to 30% too narrow, by our tests.", "With spin–orbit coupling a gap in r²SCAN+rVV10 is usually too narrow, so it needn't be nearer the real one than the gap without."], "caution": "Some of these results are doubtful; see the notes after them.", "values": {"stable_charges": null, "transition_levels": null, "formation_energy_with_fermi_level_at_valence_band_top_eV": null, "formation_energy_with_fermi_level_in_mid_gap_eV": null}, "structure": {"cell": {"a": 4.587, "b": 7.908, "c": 7.498}, "sites": [["Mg", "2a", 0, 0.0815, 0], ["Cd", "2a", 0, 0.4142, 0.4996], ["Te", "2a", 0, 0.0777, 0.372], ["Te", "2a", 0, 0.4134, 0.8768]], "relaxed_in": "r²SCAN+rVV10", "starting_structure": "a calculated one from the Alexandria database"}, "ground_state": {"method": "r²SCAN+rVV10", "program": "our DFT code", "energy_above_hull_meV_per_atom": 3, "magnetic_order": "none"}, "notes_on_the_results": {"notes": ["The band edges are HSE06's, by our DFT code, 2.4 eV apart. Aligned by the mean electrostatic potential, HSE06's valence-band top lies 0.25 eV below r²SCAN+rVV10's, and its conduction-band bottom 0.11 eV above r²SCAN+rVV10's, whose gap is 2.00 eV with the supercell's settings. These values leave out spin–orbit coupling, which narrows the ground state's gap by 0.22 eV. Unless it is said below, a deep level stays put while those edges move, so its depth changes by that edge's shift.", "The defect's levels aren't settled, since at a charge of −1 the whole cell rearranged. Started from the same rearrangement, the perfect supercell gains nothing that matters in PBEsol, so the rearrangement is the defect's own, and reaches too far for this cell.", "The study goes on without counting those runs of the defect, so none of the numbers below is settled. That leaves no calculated state at a charge of −1, though one there may be stable. It may lie far lower, so any formation energy below may be far too high, and any charge beyond those that were calculated is a guess. As the Fermi level rises through the gap, the defect's charge goes from +1 to 0. (+1/0) is shallow: no deeper state of its electron was found, and a hydrogen-like model with a calculated band mass of 0.17 free-electron masses binds it by roughly 0.032 eV.", "At a charge of +1, it has 4 Te at 2.95 Å, where Cd had 4 Te at 2.83 Å.", "Formation energy, not settled: 0.99 eV with the Fermi level in mid-gap (−0.18 eV at the valence-band top and 2.14 eV at the conduction-band bottom), under the conditions of growth that favour the defect most, with chemical potentials, counted from the elements at 0 K, of −2.66 eV for Tb and 0.00 eV for Cd, in equilibrium with elemental Cd, solid CdTe from the Materials Project and solid Tb₂Te₃ from the Materials Project. Where the energy is below zero, the defect would form until it had moved the Fermi level. These energies put the crystal 3 meV per atom above its competing phases of other formulas, which is within the functional's error, so it is taken as level with them, which narrows the chemical potentials' range or fixes them.", "At a charge of −1 at least one starting structure didn't settle, or rearranged the whole cell, and is left out. The 4f electrons of Tb are held in the core, so any band edge, level or trapping that they would bring is left out.", "These further numbers aren't settled. A state at a charge of −1 isn't counted, since the whole cell rearranged. If it is counted, then by r²SCAN+rVV10's own states, at +1, 0 and −1, (+1/−1) lies 0.13 eV below the conduction-band bottom.", "Another form of this crystal is 1 meV per atom lower, so this one may be unstable to a distortion that this supercell can't hold."]}, "run_times": {"this_property": ["Our DFT code, r²SCAN single point, 2 runs (8 atoms): 7 s (45 k-points) and 14 s (144 k-points) on 4 vCPUs (AMD EPYC).", "Our DFT code, r²SCAN single point with band energies, 2 runs (8 atoms, 45 k-points): 6 s (bands at 4 k-points) and 11 s (bands at 48 k-points) on 4 vCPUs (AMD EPYC).", "Our DFT code, HSE06 single point with band energies (8 atoms, 45 k-points, bands at 2 k-points): 65 s on 16 vCPUs (AMD EPYC).", "Our DFT code, r²SCAN single point with band energies (8 atoms, 72 k-points, bands at 4 k-points): 13 s on 4 vCPUs (AMD EPYC).", "Our DFT code, r²SCAN DFPT Γ-point phonons, permittivity and Born charges with their ground state (8 atoms, 54 k-points, further k-points of its own for the field's response): 58 s on 16 vCPUs (AMD EPYC).", "pydefect, finite-size charge corrections, 14 runs: 2 to 3 s each on 4 vCPUs (AMD EPYC), summing to 32 s.", "Its runs, timed or not, include those on the perfect crystal, and any on an element, but not those behind its hull of competing phases."]}}